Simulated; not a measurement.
{"material": "amorphous Hf₆₀Y₄₀ oxide", "nominal_atomic_percent": {"Hf": 21.43, "O": 64.29, "Y": 14.29}, "how_its_cells_were_made": "The learned potential PET-MAD-S 1.6 cooled 6 melts of about 98 atoms (starting temperature 4200 to 4500 K) at 93 to 890 K/ps, with its pressure corrected to DFT's, to 45% of their starting temperature, and then to 300 K in a few ps. VASP, in r²SCAN+rVV10 without spin, then relaxed each glass's atoms and volume at 0 K. Springs kept the hot anions from pairing. So fast a quench leaves more disorder than a real glass has, and the composition may really crystallise or unmix.", "cell": "Number 1 of 6. One cell's values scatter about the glass's.", "atoms_in_the_cell": {"Hf": 21, "O": 63, "Y": 14}, "structure": {"method": "A learned potential's quench, last relaxed in r²SCAN+rVV10 by our DFT code.", "cubic_cell_side_angstrom": 10.793, "positions_angstrom": {"Hf": [[2.58, 1.35, 3.69], [0.73, 10.72, 7.17], [7.32, 10.45, 8.51], [3.87, 6.69, 2.9], [4.85, 1.79, 0.95], [0.75, 2.0, 9.7], [2.28, 5.06, 0.39], [2.25, 7.99, 8.29], [0.74, 6.13, 4.95], [4.95, 7.73, 10.03], [9.41, 8.2, 7.7], [5.73, 3.98, 4.01], [2.69, 9.85, 0.85], [5.27, 0.96, 5.52], [5.6, 4.76, 0.58], [7.7, 6.05, 9.36], [0.46, 5.46, 8.13], [0.3, 7.11, 1.87], [2.33, 2.88, 6.93], [5.12, 9.67, 2.91], [7.42, 6.84, 3.07]], "O": [[4.25, 7.53, 7.89], [6.76, 2.3, 5.04], [0.71, 3.5, 8.09], [0.41, 8.97, 8.34], [1.83, 6.2, 9.44], [5.86, 4.79, 6.08], [0.28, 5.4, 0.66], [7.02, 1.66, 7.99], [9.37, 0.91, 4.72], [3.5, 4.33, 7.59], [5.77, 5.8, 2.36], [10.54, 5.1, 3.57], [9.71, 6.4, 9.01], [1.24, 0.48, 0.15], [6.82, 7.34, 10.7], [10.09, 1.05, 8.08], [9.33, 2.56, 2.66], [4.08, 5.08, 4.11], [1.32, 2.48, 2.76], [4.76, 8.94, 0.94], [5.61, 5.54, 9.42], [3.2, 8.71, 2.72], [2.54, 9.61, 7.0], [8.06, 7.58, 4.83], [1.71, 6.58, 6.94], [5.85, 9.49, 9.38], [8.57, 8.97, 9.31], [8.29, 9.67, 6.77], [9.98, 2.59, 0.04], [2.01, 1.19, 8.22], [3.94, 0.67, 10.43], [10.13, 6.41, 6.48], [0.21, 7.82, 3.78], [1.07, 8.6, 0.93], [0.07, 9.44, 5.8], [4.25, 1.86, 7.09], [6.52, 10.41, 4.44], [3.11, 8.97, 9.81], [4.24, 2.39, 4.35], [9.42, 3.66, 6.02], [6.85, 8.64, 2.51], [9.02, 6.82, 1.9], [1.5, 1.43, 5.58], [7.59, 4.95, 3.93], [3.62, 0.55, 2.13], [7.74, 4.67, 0.2], [2.06, 6.07, 2.23], [7.77, 4.31, 8.24], [5.67, 10.36, 7.0], [1.52, 4.28, 5.58], [8.97, 10.39, 2.24], [1.97, 3.33, 10.36], [5.16, 7.76, 4.31], [3.88, 10.55, 4.6], [7.51, 7.09, 7.54], [5.81, 2.91, 10.25], [6.15, 0.35, 1.75], [7.8, 0.53, 10.26], [2.57, 7.0, 4.66], [1.24, 10.62, 3.21], [4.03, 6.3, 0.54], [3.94, 3.74, 1.14], [6.24, 3.03, 2.23]], "Y": [[8.01, 2.62, 9.84], [2.06, 9.13, 4.63], [7.55, 9.47, 0.63], [9.42, 4.42, 1.63], [3.99, 10.75, 8.43], [5.54, 3.61, 8.01], [8.6, 1.81, 6.48], [6.36, 8.52, 6.0], [10.7, 3.01, 4.4], [3.87, 5.93, 6.17], [10.68, 0.92, 1.81], [8.09, 5.35, 6.06], [7.62, 1.32, 3.13], [9.31, 9.5, 4.3]]}}, "density": {"method": "The volume that VASP's r²SCAN+rVV10 gave after the learned potential's quench.", "known_error": "It was 4% from the measured density (root mean square) in 45 oxide glasses and dense films.", "g_per_cm3": 7.93}, "thermal_conductivity": {"method": "Calculated by the harmonic theory of Allen and Feldman, in r²SCAN+rVV10 without spin, by our plane-wave PAW DFT code. That relaxed the cell's atoms again at its volume, to 0.003 eV/Å, and found its force constants by perturbation theory, at 500 eV and Γ. They were interpolated to 4×4×4 wavevectors, with the long-ranged forces of the Born charges. A mode's diffusivity sums its couplings to the others by the heat flux, and we gave that sum's delta function a Gaussian's standard deviation of 1.1 meV, which is four spacings of the lower half of the modes. The modes have Bose–Einstein statistics, and the structure is frozen at every temperature. Anharmonicity, the long free paths of sound waves, any electrons' heat and a film's interfaces are left out.", "known_error": "It usually reads low, and it failed its check on films. For about 55 bulk oxide glasses at room temperature, it gave a median 0.8 of the measured value, and 0.65 to 1.1 for eight in ten. About a quarter of those were measured as diffusivities, which we multiplied by our own heat capacities. For 19 oxide and nitride films the median was 0.8 too, but that range was 0.5 to 1.6, and it predicted the changes between one laboratory's films no better than assuming none. In–Zn and In–Ga–Zn oxides read 0.45 to 0.75, and no oxide of Hf or Zr could be checked. Other temperatures are nearly unchecked, and the cold values can be much lower still, as Si₃N₄'s was at 100 K.", "at_300_k_w_per_m_k": 0.859, "along_x_y_and_z_at_300_k_w_per_m_k": [0.869, 0.86, 0.849], "by_temperature_w_per_m_k": {"100 K": 0.432, "150 K": 0.597, "200 K": 0.717, "250 K": 0.801, "300 K": 0.859, "400 K": 0.93, "500 K": 0.968, "600 K": 0.991}}, "dielectric_response": {"method": "Perturbation theory in r²SCAN+rVV10 by our DFT code, on a shifted 2×2×2 mesh, with the ions' part from the harmonic modes at Γ. One soft mode can dominate that part in a cell.", "known_error": "These weren't themselves checked against measurements. In 356 oxide cells both constants were a median 2% above those of a method in VASP, whose static constant erred by about 25% against measured oxides. That one was 1.6 to 1.8 times too high for five of nine films with much La or Zr, and only 0.4 to 0.6 of the four highest measured constants, those of Nb₂O₅, SrTa₂O₆, LaLuO₃ and a bismuth borate.", "electronic_dielectric_constant": 4.25, "static_dielectric_constant": 21.8, "mean_born_charges_e": {"Hf": 4.88, "O": -2.48, "Y": 3.85}}, "notes_on_the_results": {"remarks": ["3 of the 6 melts showed Bragg peaks at first, and ended amorphous only when cooled again, faster."]}, "run_times": ["r²SCAN+rVV10 relaxation, perturbation theory with a field and Allen–Feldman sums in our DFT code (98 atoms): 746 s on 16 vCPUs (AMD EPYC)."]}